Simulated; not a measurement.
{"formula": "Sc6CSe5", "space_group": "C2/m", "property": "electric field gradients and quadrupole couplings", "method": {"name": "r²SCAN", "program": "dft", "known_error": "In our tests on 74 crystals, 83 quadrupole couplings of various elements lay typically 10% from the measured ones, and within 25% four times in five, though small ones can be far off."}, "notes": ["The gradients are for atoms at rest. Vzz is the tensor's principal value of largest size. A coupling is the size of eQVzz/h, for the isotope's tabulated quadrupole moment Q (Stone, IAEA, INDC(NDS)-0833, 2021). A site's number counts its element's sites in the structure's order."], "caution": "Some of these results are doubtful; see the notes after them.", "values": {"sites": {"Sc1": {"Vzz_1e21_V_per_m2": -1.97, "asymmetry": 0.26, "Vzz_axis": "towards a neighbouring C", "isotope": "45Sc", "quadrupole_coupling_size_MHz": 10.5, "highest_NQR_line_MHz": 2.23}, "Sc2": {"Vzz_1e21_V_per_m2": -2.05, "asymmetry": 0.17, "Vzz_axis": "towards a neighbouring C", "isotope": "45Sc", "quadrupole_coupling_size_MHz": 10.9, "highest_NQR_line_MHz": 2.33}, "C": {"Vzz_1e21_V_per_m2": 0.09, "asymmetry": 0.01}, "Se1": {"Vzz_1e21_V_per_m2": -5.64, "asymmetry": 0.56}, "Se2": {"Vzz_1e21_V_per_m2": -3.71, "asymmetry": 0.03}, "Se3": {"Vzz_1e21_V_per_m2": -3.56, "asymmetry": 0.05}}}, "structure": {"cell": {"a": 6.578, "b": 11.383, "c": 6.538, "beta": 109.46}, "sites": [["Sc", "4i", 0.213, 0, 0.7771], ["Sc", "8j", 0.2162, 0.1436, 0.2186], ["C", "2a", 0, 0, 0], ["Se", "2d", 0, 0.5, 0.5], ["Se", "4g", 0, 0.3339, 0], ["Se", "4h", 0, 0.1735, 0.5]], "relaxed_in": "r²SCAN", "starting_structure": "a guess, made by putting other elements into another crystal's structure, and relaxing or resizing it with learned potentials"}, "ground_state": {"method": "r²SCAN", "program": "dft", "energy_above_hull_meV_per_atom": 0, "magnetic_order": "none"}, "notes_on_the_results": {"notes": ["At C, Se1, Se2 and Se3, a coarser mesh of k-points may change the gradient by up to a quarter, or by 0.04 × 10²¹ V/m² where it is small."]}, "run_times": {"this_property": ["r²SCAN single point with electric field gradients, 2 runs (12 atoms): 14 s (448 k-points) and 27 s (864 k-points) on 16 vCPUs (AMD EPYC)."]}}